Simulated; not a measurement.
{"formula": "Pd2AgGa2", "space_group": "P4/mbm", "property": "plasma frequency and Fermi velocity", "method": {"name": "r²SCAN", "program": "The DFT code and BoltzTraP2 26.3.1", "known_error": "In our tests on 28 metals, its plasma frequencies missed the measured ones by 13% in the median and were mostly too high, most of all in the magnets Fe and FeSn, at 1.7 and 2.6 times the measured."}, "notes": ["BoltzTraP2 interpolated the bands from 345 irreducible k-points. The sums over the Fermi surface are at 300 K, without spin–orbit coupling. The plasma frequency is Drude's, unscreened. All electrons are taken to have one mean free path λ, which isn't calculated. Correlations that make electrons heavier are left out."], "structure": {"cell": {"a": 7.215, "c": 2.956}, "sites": [["Pd", "4g", 0.1521, 0.6521, 0], ["Ag", "2b", 0, 0, 0.5], ["Ga", "4h", 0.3563, 0.8563, 0.5]], "relaxed_in": "r²SCAN", "starting_structure": "a calculated one from the Alexandria database"}, "values": {"plasma_frequency_eV": 5.67, "rms_fermi_velocity_1e5_m_per_s": 7.87, "resistivity_times_mean_free_path_1e-16_ohm_m2": 13.0, "lowest_plasma_frequency_eV": 5.39, "highest_plasma_frequency_eV": 6.2, "resistivity_times_mean_free_path_along_best_axis_1e-16_ohm_m2": 9.88, "resistivity_times_mean_free_path_along_worst_axis_1e-16_ohm_m2": 15.4}, "ground_state": {"method": "r²SCAN", "program": "dft", "energy_above_hull_meV_per_atom": 50, "magnetic_order": "none"}, "notes_on_the_results": {"notes": ["The plasma frequency is 5.39 eV in the ab plane and 6.20 along c, with a root mean square of 5.67. On their own k-mesh, these sums have 0.31 states per eV and atom at the Fermi level.", "The resistivity times λ is 15.4 × 10⁻¹⁶ Ω m² in the ab plane and 9.88 along c, with a harmonic mean of 13.0."]}, "run_times": {"this_property": ["r²SCAN single point with band energies (10 atoms, 288 k-points, bands at 66 k-points): 16 s on 4 vCPUs (AMD EPYC).", "r²SCAN single point with band energies, 4 runs (10 atoms, 288 k-points): from 8 s (bands at 150 k-points) to 12 s (bands at 345 k-points) on 16 vCPUs (AMD EPYC), summing to 41 s.", "BoltzTraP2, band interpolation and Boltzmann transport, 3 runs (10 atoms, 5 bands): from 12 s (345 irreducible k-points) to 16 s (66 irreducible k-points) on 4 vCPUs (Intel Xeon), summing to 41 s.", "Together these used 15 vCPU-minutes."]}}